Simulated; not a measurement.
{"formula": "Bi3O4Cl", "space_group": "C2/c", "property": "relaxed structure and ground state", "method": {"name": "LAK", "program": "VASP 6.6.1", "in_general": "The crystal is relaxed with density functional theory in VASP, a plane-wave PAW code, using LAK, a meta-GGA functional, with spin. DFT starts from a learned potential's guess (PET-MAD or PET-OMat) where that lies near the starting structure, and from the starting structure too where the guess goes far. A few collinear magnetic orders are tried wherever a moment survives, and the relaxation keeps the starting symmetry unless such an order lowers it. All this is at 0 K, for perfectly ordered crystals, without zero-point energy, spin–orbit coupling, a Hubbard U or long-range dispersion forces. VASP gives the energies, forces and stresses, and our own optimiser moves the atoms and the cell, with the stress corrected for the finite cutoff.", "caveats": ["Spin–orbit coupling, which is left out, may narrow this gap. In our tests on 266 insulators with bismuth, pooled over methods from PBE and r²SCAN to hybrids and G₀W₀, it took 0.45 eV off the gap in the median, and up to 1.7."]}, "values": {"volume_Å3_per_atom": 19.92, "density_g_per_cm3": 7.57, "formation_energy_eV_per_atom": -1.394, "band_gap_eV": 3.14, "least_direct_gap_eV": 3.2, "magnetic_order": "none"}, "structure": {"cell": {"a": 19.825, "b": 5.749, "c": 5.803, "beta": 105.44}, "sites": [["Bi", "4e", 0, 0.7024, 0.25], ["Bi", "8f", 0.1446, 0.2064, 0.4344], ["O", "8f", 0.0641, 0.4309, 0.4808], ["O", "8f", 0.0933, 0.0381, 0.1091], ["Cl", "4c", 0.25, 0.25, 0]], "relaxed_in": "LAK", "starting_structure": "a measured one from the Crystallography Open Database", "before_relaxation": {"space_group": "C2/c", "cell": {"a": 19.281, "b": 5.648, "c": 5.695, "beta": 105.65}, "sites": [["Bi", "4e", 0, 0.7075, 0.25], ["Bi", "8f", 0.1466, 0.2078, 0.4332], ["O", "8f", 0.0651, 0.4337, 0.4794], ["O", "8f", 0.0931, 0.0381, 0.1074], ["Cl", "4c", 0.25, 0.25, 0]]}}, "measured": ["Measured at an unlisted temperature: a = 19.281 Å, b = 5.648 Å, c = 5.695 Å and β = 105.65° (Zeitschrift für Kristallographie - New Crystal Structures 213, 695, 1998; COD 8101670). The relaxed volume is 6.8% larger. In the measured cell, the relaxed fractional coordinates put every atom within 0.05 Å of its measured place."], "notes_on_the_results": {"notes": ["Relaxed Bi₃O₄Cl: space group C2/c, 16 atoms in the primitive cell, 19.92 Å³ per atom, 7.57 g/cm³", "Neighbours: Bi1 has 8 O (4 at 2.22 to 2.39 and 4 at 2.82 to 2.94 Å). Bi2 has 3 O (2 at 2.12 and 1 at 2.14 Å) and 4 Cl at 3.31 to 3.72 Å [distorted BiO₃ trigonal pyramid; 1 more O at 3.40 Å]. O1 has 3 Bi (1 at 2.12, 1 at 2.22 and 1 at 2.39 Å). O2 has 4 Bi (2 at 2.12 to 2.14 and 2 at 2.82 to 2.94 Å, the nearest two 123° apart). Cl has 8 Bi at 3.31 to 3.72 Å. The shortest Bi–Bi distance is 3.72 Å.", "Formation energy: −1.394 eV per atom, from rhombohedral Bi (space group R-3m), O₂ molecules and Cl₂ molecules.", "Magnetism: no moments survive from a start with parallel spins.", "Band gap (LAK): 3.14 eV, indirect, from the zone-boundary point k = (0.5, 0.5, 0) to the zone-boundary point k = (1, 0, 0). The least direct gap is 3.20 eV, at the zone-boundary point k = (1, 0, 0). Spin–orbit coupling, which is left out, may narrow this gap. In our tests on 266 insulators with bismuth, pooled over methods from PBE and r²SCAN to hybrids and G₀W₀, it took 0.45 eV off the gap in the median, and up to 1.7. Here k is in the reciprocal axes of the conventional cell."]}, "run_times": {"this_calculation": ["VASP, LAK single point (16 atoms, 20 k-points, spin-polarised, light settings): 6.1 min on 4 vCPUs (AMD EPYC).", "The learned potential PET-OMat, finite-difference Hessian to precondition DFT's relaxation, 2 runs (16 atoms): 8 to 9 s each on 4 vCPUs (Intel Xeon).", "VASP, LAK relaxation, 2 runs (16 atoms): 6.2 min (64 k-points, 3 steps) and 13 min (20 k-points, 6 steps) on 16 vCPUs.", "VASP, LAK single point with band energies (16 atoms, 32 k-points, bands at 115 k-points): 8.5 min on 16 vCPUs (Intel Xeon).", "Together these used 7.7 vCPU-hours."]}}